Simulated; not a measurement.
{"formula": "Ag5BiCl12", "space_group": "P-1", "property": "orbital make-up of the electronic states", "method": {"name": "r²SCAN+rVV10, with Löwdin's projections of the states", "program": "our DFT code", "known_error": "In our tests on 61 crystals, our DFT code and VASP agreed within 0.05 eV on a centre and 1 point on a share nine times in ten, but another choice of orbitals often changes a share by 10 to 60% of itself, and typically moves a centre by 0.1 eV, or by 0.3 for an early metal's d and 0.7 for a metal's p."}, "notes": ["Our DFT code projects the states on free atoms' orbitals, made orthogonal by Löwdin's method, and our own script averages over energy, so counts and shares are approximate.", "A shell's centre is the mean energy of the middle 80% of its filled states, over all its element's atoms, and its marks are the means around their 10% and 90% points. Its count includes its share of the bonds, so a formally empty shell has one too.", "Energies are from the valence-band top, and states are counted down to −12 eV, or −17 for Bi 6s, Bi 6p and Cl 3p. A shell may have gaps between its marks, so its centre is a mean and needn't be a level. Weight in a distant band can pull a mark far out, and the centre too.", "The shares of the highest filled and the lowest empty state are means over any states that are degenerate with them. Those within 0.3 eV can differ, since a flatter band nearby can outweigh that state.", "The rest of the states lies in shells that aren't named, such as most elements' outer s, or in no orbital, as between the atoms. Most metals' empty p shells aren't projected on, so their neighbours' counts and shares take in part of that weight.", "These states are calculated without spin–orbit coupling, which would split Bi 6p.", "The remaining notes are on the crystal's structure and ground state.", "Without a U, the gap in r²SCAN+rVV10 of a compound with moments on an open d shell can be several times too narrow.", "r²SCAN+rVV10 can choose the wrong magnetic order, or give one to a crystal that really has none."], "caution": "The crystal's structure or ground state is in some doubt; see the notes after the results.", "structure": {"cell": {"a": 6.559, "b": 6.559, "c": 11.717, "alpha": 86.61, "beta": 77.96, "gamma": 65.09}, "sites": [["Ag", "1a", 0, 0, 0], ["Ag", "2i", 0.1748, 0.6735, 0.4994], ["Ag", "2i", 0.3334, 0.3316, 0.9979], ["Bi", "1f", 0.5, 0, 0.5], ["Cl", "2i", -0.0013, 0.2968, 0.1233], ["Cl", "2i", 0.111, 0.3504, 0.6168], ["Cl", "2i", 0.2289, 0.9696, 0.363], ["Cl", "2i", 0.3381, 0.0366, 0.8749], ["Cl", "2i", 0.3265, 0.6283, 0.122], ["Cl", "2i", 0.4219, 0.6838, 0.6377]], "relaxed_in": "r²SCAN+rVV10", "starting_structure": "a calculated one from the Alexandria database"}, "values": {"filled_shells": {"Ag 4d": {"electrons_per_atom": 9.6, "centre_eV": -3.05, "lower_mark_eV": -4.6, "upper_mark_eV": -1.1}, "Bi 6s": {"electrons_per_atom": 2.0, "centre_eV": -9.54, "lower_mark_eV": -13.4, "upper_mark_eV": -2.0}, "Bi 6p": {"electrons_per_atom": 1.8, "centre_eV": null, "lower_mark_eV": null, "upper_mark_eV": -2.6}, "Cl 3p": {"electrons_per_atom": 5.4, "centre_eV": -2.62, "lower_mark_eV": -4.6, "upper_mark_eV": -0.7}}, "shares_within_0.3_eV_of_the_valence_band_top_percent": {"Cl 3p": 65, "Ag 4d": 33, "the rest": 1}, "shares_within_0.3_eV_of_the_conduction_band_bottom_percent": {"Cl 3p": 60, "Ag 4d": 38, "the rest": 2}, "shares_of_the_highest_filled_state_percent": {"Cl 3p": 59, "Ag 4d": 39, "the rest": 2}, "shares_of_the_lowest_empty_state_percent": {"Cl 3p": 58, "Ag 4d": 40, "Bi 6p": 1, "the rest": 1}}, "ground_state": {"method": "r²SCAN+rVV10", "program": "our DFT code", "energy_above_hull_meV_per_atom": 34, "magnetic_order": "antiferromagnetic", "kind_of_order_is_decided_in_this_method": false}, "notes_on_the_results": {"notes": ["Part of Bi 6p lies far down, among the s bands, which pull its lower mark down to −15.0 eV, and can pull its centre too, which comes out at −5.44 eV, so neither is given as a value.", "The remaining notes are on the crystal's structure and ground state.", "The magnetic order is undecided, since the lowest states are too close to rank with confidence.", "The ground state's band edges weren't searched for again with spin–orbit coupling, so its gap with that may be too wide."]}, "run_times": {"this_property": ["Our DFT code, r²SCAN+rVV10 single point with density of states (36 atoms, 45 k-points, 225-point k-mesh for the density of states, spin-polarised): 3.7 min on 16 vCPUs (AMD EPYC)."]}}